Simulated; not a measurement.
{"material": "amorphous As₃₆Ge₂₄Te₄₀", "nominal_atomic_percent": {"As": 36.0, "Ge": 24.0, "Te": 40.0}, "how_its_cells_were_made": "A learned potential (a NEP) cooled 6 melts of about 100 atoms (starting temperature 1200 K) at 0.7 K/ps, under 0.3 GPa, and another, PET-MAD, annealed them. VASP, in r²SCAN+rVV10 without spin, then relaxed each glass's atoms and volume at 0 K. The melts were cooled under a load, which was chosen to bring six trial glasses near their measured densities. So fast a quench leaves more disorder than a real glass has, and the composition may really crystallise or unmix.", "cell": "Number 4 of 6. One cell's values scatter about the glass's.", "atoms_in_the_cell": {"As": 36, "Ge": 24, "Te": 40}, "structure": {"method": "A learned potential's quench, last relaxed in r²SCAN+rVV10 by our DFT code.", "cubic_cell_side_angstrom": 14.473, "positions_angstrom": {"As": [[2.88, 0.41, 8.11], [0.28, 8.58, 11.04], [2.65, 5.75, 6.88], [12.29, 1.77, 4.95], [1.22, 5.46, 8.88], [4.08, 8.79, 12.64], [3.26, 0.56, 3.05], [4.78, 8.78, 5.51], [1.03, 11.34, 7.12], [6.17, 8.14, 11.47], [6.67, 5.48, 6.25], [2.41, 12.17, 5.15], [4.9, 11.32, 8.26], [8.87, 4.78, 3.64], [4.05, 3.53, 10.58], [11.74, 0.09, 6.67], [6.25, 2.19, 4.38], [11.13, 13.2, 2.65], [6.81, 10.42, 10.91], [2.76, 6.74, 12.68], [7.64, 6.83, 4.37], [3.2, 3.36, 6.79], [10.56, 4.16, 10.76], [5.18, 3.36, 8.33], [3.3, 8.27, 3.69], [9.29, 11.56, 2.79], [4.54, 8.58, 1.56], [7.76, 13.0, 1.44], [6.62, 9.58, 2.38], [7.67, 9.3, 0.15], [1.79, 8.96, 7.04], [5.76, 11.94, 2.37], [8.02, 3.5, 5.6], [10.94, 7.99, 1.94], [11.6, 3.66, 6.38], [5.31, 0.85, 8.27]], "Ge": [[2.54, 9.6, 10.9], [1.15, 2.01, 3.21], [13.32, 8.59, 1.62], [4.36, 5.25, 13.81], [14.08, 3.81, 6.91], [11.32, 10.37, 13.48], [9.87, 10.0, 0.98], [2.7, 13.71, 1.04], [3.57, 9.31, 8.69], [8.05, 0.89, 10.82], [4.53, 11.17, 5.83], [13.95, 12.43, 11.64], [13.83, 2.53, 11.95], [4.33, 1.84, 1.25], [9.22, 7.69, 6.08], [2.03, 10.38, 3.48], [11.67, 8.3, 5.7], [0.31, 7.73, 8.71], [10.88, 6.76, 14.29], [10.04, 3.35, 13.03], [2.76, 12.48, 8.64], [3.14, 5.83, 10.38], [12.94, 5.38, 14.09], [10.68, 11.71, 9.55]], "Te": [[7.31, 11.68, 13.59], [0.57, 0.22, 14.33], [13.69, 5.2, 11.63], [8.61, 13.44, 9.08], [12.26, 2.83, 14.42], [8.86, 9.49, 9.65], [5.12, 7.2, 9.13], [1.73, 1.3, 10.41], [6.53, 12.51, 4.82], [6.1, 4.34, 12.04], [5.56, 6.16, 1.5], [2.63, 3.44, 0.01], [11.45, 5.14, 4.25], [12.54, 12.64, 5.0], [9.71, 0.78, 3.45], [11.96, 2.01, 10.1], [13.46, 10.51, 9.8], [0.19, 6.35, 1.29], [2.56, 11.1, 1.0], [13.75, 10.55, 14.37], [10.98, 8.16, 12.09], [10.96, 12.57, 12.16], [14.18, 14.29, 2.45], [4.28, 3.93, 4.45], [14.07, 14.15, 9.53], [0.67, 5.52, 5.17], [8.64, 6.01, 8.0], [4.86, 14.32, 14.12], [14.04, 9.59, 3.92], [5.48, 0.38, 10.85], [8.42, 3.14, 9.58], [8.8, 1.08, 13.32], [2.48, 12.17, 11.26], [0.41, 1.34, 5.8], [12.25, 7.26, 8.16], [7.77, 9.79, 6.94], [8.79, 5.22, 14.37], [9.16, 0.06, 6.28], [6.7, 2.79, 1.86], [10.52, 10.87, 6.1]]}}, "density": {"method": "The volume that VASP's r²SCAN+rVV10 gave after the learned potential's quench.", "known_error": "It was about 4% under the measured density in 32 chalcogenide glasses and films.", "g_per_cm3": 5.23}, "thermal_conductivity": {"method": "Calculated by the harmonic theory of Allen and Feldman, in r²SCAN+rVV10 without spin, by our plane-wave PAW DFT code. That relaxed the cell's atoms again at its volume, to 0.003 eV/Å, and found its force constants by perturbation theory, at 300 eV and Γ. They were interpolated to 4×4×4 wavevectors. The long-ranged forces of the Born charges are left out in this cell, where the filled and empty levels at that k-point, which may be a defect's, lie within 0.5 eV, and the levels there are smeared by 0.05 eV. A mode's diffusivity sums its couplings to the others by the heat flux, and we gave that sum's delta function a Gaussian's standard deviation of 0.37 meV, which is four spacings of the lower half of the modes. The modes have Bose–Einstein statistics, and the structure is frozen at every temperature. Anharmonicity, the long free paths of sound waves, any electrons' heat and a film's interfaces are left out.", "known_error": "It usually reads low, and it failed its check on changes. For about 35 chalcogenide glasses and films at room temperature, it gave a median of about 0.75 of the measured value, and 0.6 to 1.15 for eight in ten. Most bulk selenides read about 0.7, as did Ge₂Sb₂Te₅, the best-measured film, while one laboratory's films and two Te-rich glasses mostly read high. It followed the changes among bulk Ge–Ga–Se glasses, but among like tellurides it did worse than assuming none. Other temperatures are unchecked, and many such glasses soften or crystallise below 600 K.", "at_300_k_w_per_m_k": 0.144, "along_x_y_and_z_at_300_k_w_per_m_k": [0.151, 0.157, 0.124], "by_temperature_w_per_m_k": {"100 K": 0.133, "150 K": 0.139, "200 K": 0.142, "250 K": 0.143, "300 K": 0.144, "400 K": 0.145, "500 K": 0.145, "600 K": 0.145}}, "run_times": ["r²SCAN+rVV10 relaxation, perturbation theory and Allen–Feldman sums in our DFT code (100 atoms): 1,112 s on 16 vCPUs (AMD EPYC)."]}